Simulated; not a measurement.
{"formula": "ScHf3Zr2N6", "space_group": "C2/m", "property": "optical response and colour of a metal", "method": {"name": "r²SCAN", "program": "dft", "known_error": "In our tests on 21 metals, its reflectance near 633 nm missed the measured one by 4 percentage points in the median, but by 19 to 28 in copper, TiN and AuAl₂, and in an earlier test by 38 in VN."}, "notes": ["The spectrum is that of independent particles, without local fields or spin–orbit coupling. The free electrons' damping isn't calculated, but taken as 0.1 eV. The transitions between bands are smeared by 0.1 eV, and their lifetimes, which would smooth peaks and dips, are left out.", "A reflectance is a flat surface's at normal incidence, and the colour is that of its mirror reflection in daylight. They and ε are means over polarisations. The film is free-standing and has that mean ε, and the sunlight is AM1.5G. The sphere is far smaller than the wavelength, and a value for a range is a mean over photon energy.", "The lowest plasmon is taken as the first energy at which ε₁ rises through zero with an ε₂ under 2, or under 5 if that zero is sharp. The strongest peak of energy loss can lie far higher."], "values": {"unscreened_plasma_energy_of_free_electrons_eV": 5.91, "least_unscreened_plasma_energy_over_polarisations_eV": 4.81, "polarisation_of_plasmon_and_onset": "in the direction in which the crystal conducts best", "lowest_plasmon_eV": 3.06, "interband_onset_eV": null, "width_of_clear_window_above_plasmon_eV": 0.0, "reflectance_percent": {"450 nm": 71, "550 nm": 88, "633 nm": 90, "650 nm": 91}, "permittivity_at_633_nm": {"ε1": -13, "ε2": 2.8}, "interband_ε2": {"0.5 eV": 107, "0.75 eV": 72, "1 eV": 28, "1.25 eV": 12, "1.5 eV": 6.0, "2 eV": 2.2, "3 eV": 1.1, "5 eV": 3.7}, "plasmonic_quality_−ε1/ε2_at_633_nm": 4.7, "colour_CIELAB": {"L*": 95, "a*": -4, "b*": 14, "C*": 15}, "sunlight_absorbed_by_an_opaque_piece_percent": 17, "daylight_through_a_10_nm_film_percent": 65, "width_of_hyperbolic_range_eV": 0.0, "absorption_of_a_small_sphere_in_water_um2_per_um3": {"400 to 700 nm": 62, "700 to 1350 nm": 1.3}, "mean_interband_ε2_from_800_to_2500_nm": 37}, "structure": {"cell": {"a": 14.005, "b": 3.208, "c": 6.434, "beta": 103.42}, "sites": [["Sc", "2a", 0, 0, 0], ["Hf", "2c", 0, 0, 0.5], ["Hf", "4i", 0.3331, 0, 0.1661], ["Zr", "4i", 0.3313, 0, 0.6645], ["N", "4i", 0.1617, 0, 0.5893], ["N", "4i", 0.1659, 0, 0.0758], ["N", "4i", 0.4985, 0, 0.2519]], "relaxed_in": "r²SCAN", "starting_structure": "a calculated one from the Alexandria database"}, "ground_state": {"method": "r²SCAN", "program": "dft", "energy_above_hull_meV_per_atom": 31, "magnetic_order": "none"}, "notes_on_the_results": {"notes": ["The free electrons' plasma energy is 5.91 eV (6.7 along b, 6.0 along c and 4.8 perpendicular to the bc plane). The plasmon is given for light polarised in the direction in which the crystal conducts best. With the transitions between bands, the lowest plasmon lies at 3.06 eV, where that polarisation's ε₁ rises through zero and ε₂, with the free electrons' part, is 1.2.", "For light polarised in the direction in which the crystal conducts best, the ε₂ of the transitions between bands is already over 1 at 0.3 eV, the lowest energy that is looked at, so no onset is given. But it falls under 1 higher up. Counting only energies below 5 eV, it stays there longest from 2.13 eV, and that stretch ends at 3.05 eV. It is over 1 at the plasmon, so no clear window, in which it would stay under 1, opens there.", "At 633 nm, depending on the polarisation, the reflectance runs from 88 to 93%, a contrast of 5 points.", "Between 0.5 and 5 eV, a small sphere of it in water absorbs with its most prominent peak at 2.65 eV, where its cross-section for each volume is 235 μm² per μm³ and ε is −3.3 + 0.90i for the polarisation that absorbs most. The sphere's plasmon needs ε₁ near −3.5 and a small ε₂.", "From 0.61 eV to 0.72 eV, ε₁ is negative for one polarisation and positive for another, and that is the widest of several such stretches. But to count as hyperbolic it has to be larger in size than ε₂ in both, and no such range is 0.05 eV wide. Within that stretch it comes nearest at 0.68 eV, where ε is −150 + 44i along b and 19 + 121i perpendicular to the bc plane."]}, "run_times": {"this_property": ["r²SCAN single point with independent-particle optics (12 atoms, 450 k-points, 150 bands, k·p interpolation between the k-points): 63 s on 16 vCPUs (AMD EPYC)."]}}